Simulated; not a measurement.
{"material": "amorphous SiO₂/largely crystalline HfO₂ with an oxide layer of Sn", "family": "dipole layers between amorphous silica and largely crystalline hafnia", "design": {"dopant": "Sn", "codopant": null, "share": 50}, "added_cations_1e14_per_cm2": {"Sn": 7.26}, "method": "Learned potentials made this structure. NEP89 quenched the two films, and PET-MAD relaxed them, and then, with every mass set to 25 u, melted the middle of the stack at 5000 K, held it at 3200 K for 4.5 ps, cooled it to 1400 K in 9 ps and then to 100 K, and relaxed it. r²SCAN at 500 eV (PAW, Γ point, dipole correction) then relaxed it for up to 12 steps, towards 0.12 eV/Å. Atoms tagged 0 stayed where the potentials put them, and those tagged 2 moved as one body. The undoped stacks' and crystalline oxides' values were calculated beforehand in the DFT code, with the same PAW files. A threshold shift is the vacuum step of a blank, which is the same stack with a layer of HfO₂, less this stack's.", "check_against_measurements": "This method missed its check: for six elements, differences between mean shifts were 0.32 V off, where 0.25 was allowed and predicting no change gives 0.44. That supports a large change's direction, and not its size. The other quantities are unchecked. No measured shift was compared for Sn.", "limits": "There is no silicon channel, gate metal or fixed charge, and the layer was put at the interface by hand. The potentials have no explicit long-range electrostatics. PET-MAD's energies favour large dipoles more than r²SCAN's do, so it probably exaggerates differences between layers. The slab's free faces can set its gap. The melt's height is fixed by an assumed volume for each oxide, which the added thickness mostly repeats.", "note": "This is one small glass. Its step scatters from glass to glass by 0.6 to 1.2 V, depending on the layer, so only the mean of many is a prediction. A state's shares are as the DFT code divides it among the atoms, and another division would give other shares.", "zero_of_the_shifts": "The blank only adds HfO₂ to HfO₂, which should shift nothing, yet its vacuum step lies 0.26 ± 0.05 V from that of the stack with no layer, for an unknown cause. So the zero of these shifts is unsure by about that much, and those from the blank were mostly more negative than the measured ones. This layer's mean shift is negative from the blank and positive from the stack with no layer, so the calculation doesn't show which way it moves a threshold.", "threshold_shift_of_all_cells_V": {"mean": -0.005, "standard_error": 0.066, "cells": 121, "mean_from_the_stack_with_no_layer": 0.246}, "r2SCAN": {"vacuum_step_hafnia_less_silica_eV": -1.422, "slab_gap_eV": 2.343, "highest_filled_state_shares": {"O": 0.96, "Si": 0.0, "Hf": 0.01, "Sn": 0.03}, "lowest_empty_state_shares": {"O": 0.6, "Si": 0.02, "Hf": 0.03, "Sn": 0.34}, "threshold_shift_V": 0.146, "largest_force_left_eV_per_angstrom": 0.084, "dopants": {"Sn": {"effective_coordination_number": 4.6, "oxygen_bond_angstrom": 2.012, "share_of_its_oxygens_on_Si": 0.31, "share_of_its_oxygens_on_Hf": 0.5}}, "Si_O_Si_bridges": 44, "oxygens_on_one_Si": 8, "O_O_bonds": 0}, "structure_from_the_learned_potentials": {"cell_angstrom": [10.5, 10.5, 29.0], "elements": "O O O O O O Si O Si Si Si O O O O O Si Si Si O O O O O O Si Si Si O O O Si O O O O Si O O O O Si O O O O Si Si O O Si Si O O Si O O O O O Si Si Si Si O O O Si O O O Si O O Hf O O Hf Hf Hf O O O Hf O O O O Hf O O O Hf O O Hf O O O O Hf O Hf O O Hf O O O O O O Hf Hf Hf O Hf Hf O O O Hf Hf O Hf O O O Hf O Hf O O O O O O O O Hf Hf O O Hf O O O Sn O O O O Sn O Sn O O Sn O Sn O O Sn O O O Sn Sn", "tags": "010001100100101110101101100111011110100001101111011100001100000110101010222211121121122122122121222111221222211122111111122211121211212121222211111111111111111111111111", "positions_angstrom": [[2.609, 7.785, 8.047], [4.568, 8.184, 11.492], [5.663, 5.964, 8.264], [4.306, 8.141, 6.099], [8.296, 1.01, 5.936], [9.045, 8.733, 10.486], [9.496, 9.96, 11.437], [8.242, 5.737, 7.259], [5.286, 4.387, 8.198], [10.053, 4.699, 11.428], [10.488, 8.053, 6.213], [6.395, 3.799, 7.189], [8.15, 9.089, 16.203], [2.153, 3.563, 5.479], [5.376, 3.819, 9.7], [1.532, 10.041, 8.594], [2.591, 4.514, 11.21], [8.825, 5.439, 5.773], [1.329, 8.438, 8.747], [3.838, 4.085, 7.536], [4.653, 1.35, 9.829], [0.032, 9.202, 12.464], [0.274, 1.742, 5.769], [8.361, 0.368, 12.104], [5.791, 9.855, 13.118], [6.728, 1.001, 6.266], [0.624, 3.317, 6.013], [5.235, 10.202, 14.611], [7.724, 6.758, 9.556], [10.382, 0.449, 10.528], [6.477, 1.127, 7.894], [5.614, 0.276, 9.077], [3.482, 3.148, 11.464], [6.249, 9.947, 10.373], [6.036, 2.445, 11.87], [6.797, 8.0, 7.283], [0.942, 3.636, 9.101], [1.538, 8.068, 5.695], [9.853, 0.628, 7.964], [2.889, 5.972, 6.024], [6.051, 10.086, 5.842], [1.503, 8.77, 11.88], [1.31, 2.075, 9.297], [4.785, 4.361, 5.119], [1.74, 8.836, 15.228], [2.186, 4.519, 9.633], [4.884, 2.68, 10.744], [0.521, 0.696, 9.081], [9.567, 6.902, 5.475], [10.128, 4.175, 9.886], [5.959, 9.007, 11.708], [8.334, 7.336, 10.915], [9.976, 4.324, 5.443], [4.895, 9.647, 8.164], [7.15, 6.618, 8.076], [6.222, 2.207, 5.282], [9.352, 6.186, 11.509], [1.345, 8.216, 10.352], [7.487, 4.775, 5.01], [0.604, 3.731, 7.568], [3.409, 4.463, 6.002], [5.507, 8.925, 6.845], [6.265, 3.812, 5.568], [3.782, 7.069, 12.392], [2.257, 7.589, 12.673], [0.049, 7.833, 7.865], [1.13, 4.644, 11.978], [2.859, 7.511, 6.464], [7.136, 7.88, 11.887], [9.984, 9.557, 5.864], [5.56, 10.286, 18.348], [9.77, 0.587, 6.357], [8.836, 3.602, 21.976], [1.843, 8.854, 21.983], [7.086, 10.267, 22.461], [3.586, 1.208, 23.99], [0.351, 9.453, 17.691], [3.706, 0.841, 18.455], [1.802, 3.293, 19.837], [5.338, 2.354, 23.564], [1.868, 4.675, 18.383], [0.13, 4.758, 20.324], [3.591, 8.899, 23.941], [10.437, 0.8, 18.43], [9.937, 4.334, 15.3], [1.839, 6.132, 22.173], [7.089, 6.458, 23.985], [2.031, 7.17, 17.942], [7.088, 5.017, 22.46], [1.838, 3.604, 21.979], [4.216, 2.076, 17.023], [5.341, 3.6, 21.977], [3.587, 10.266, 22.465], [7.107, 2.432, 19.526], [8.838, 8.851, 21.979], [7.066, 5.921, 18.433], [0.089, 6.458, 23.988], [5.336, 0.88, 22.176], [7.088, 1.209, 23.986], [3.048, 9.468, 17.894], [0.19, 5.986, 18.491], [0.201, 7.507, 19.802], [8.837, 2.355, 23.561], [3.589, 3.649, 23.935], [5.488, 7.219, 18.753], [1.84, 7.603, 23.565], [1.838, 0.881, 22.175], [0.087, 1.209, 23.988], [3.59, 6.456, 23.986], [1.71, 2.114, 14.817], [7.076, 4.891, 20.347], [3.424, 7.523, 20.054], [0.088, 10.268, 22.464], [3.588, 5.017, 22.459], [8.927, 8.921, 19.881], [1.817, 1.601, 18.423], [5.449, 3.443, 19.905], [3.671, 5.982, 18.692], [5.306, 4.663, 18.337], [9.556, 1.95, 17.084], [3.779, 2.293, 19.878], [5.339, 7.604, 23.561], [1.838, 2.354, 23.563], [0.087, 8.9, 23.939], [5.206, 8.848, 19.878], [3.568, 10.099, 20.282], [8.893, 4.798, 18.352], [8.838, 0.878, 22.173], [1.844, 8.689, 19.544], [5.336, 8.852, 21.976], [9.991, 2.395, 15.26], [7.222, 5.34, 14.025], [5.339, 6.129, 22.171], [10.396, 2.297, 19.876], [7.086, 8.9, 23.936], [3.585, 4.766, 20.345], [7.088, 3.651, 23.937], [7.039, 9.535, 20.449], [0.085, 3.651, 23.934], [0.088, 5.019, 22.461], [8.839, 7.604, 23.564], [8.839, 6.13, 22.174], [0.205, 10.073, 20.254], [8.78, 3.502, 19.879], [9.531, 7.557, 14.36], [8.512, 0.018, 18.622], [4.771, 8.95, 15.503], [1.784, 0.106, 14.153], [4.085, 6.323, 16.5], [8.2, 7.402, 18.973], [9.975, 6.794, 16.799], [3.851, 0.667, 14.423], [10.1, 8.732, 15.88], [8.268, 2.135, 14.423], [3.635, 2.539, 15.255], [10.447, 0.197, 14.935], [3.599, 5.716, 11.528], [7.143, 10.411, 17.143], [4.53, 4.044, 14.536], [3.182, 8.115, 16.374], [4.526, 6.846, 13.781], [9.192, 3.604, 12.233], [7.838, 2.223, 12.562], [7.043, 6.065, 16.443], [6.219, 0.627, 15.513], [2.317, 10.147, 12.296], [8.778, 5.937, 15.189], [5.536, 5.705, 15.033]]}, "structure_after_r2SCAN": {"cell_angstrom": [10.5, 10.5, 29.0], "elements": "O O O O O O Si O Si Si Si O O O O O Si Si Si O O O O O O Si Si Si O O O Si O O O O Si O O O O Si O O O O Si Si O O Si Si O O Si O O O O O Si Si Si Si O O O Si O O O Si O O Hf O O Hf Hf Hf O O O Hf O O O O Hf O O O Hf O O Hf O O O O Hf O Hf O O Hf O O O O O O Hf Hf Hf O Hf Hf O O O Hf Hf O Hf O O O Hf O Hf O O O O O O O O Hf Hf O O Hf O O O Sn O O O O Sn O Sn O O Sn O Sn O O Sn O O O Sn Sn", "tags": "010001100100101110101101100111011110100001101111011100001100000110101010222211121121122122122121222111221222211122111111122211121211212121222211111111111111111111111111", "positions_angstrom": [[2.609, 7.785, 8.047], [4.536, 8.157, 11.272], [5.663, 5.964, 8.264], [4.306, 8.141, 6.099], [8.296, 1.01, 5.936], [9.076, 8.621, 10.653], [9.494, 9.916, 11.514], [8.242, 5.737, 7.259], [5.286, 4.387, 8.198], [10.028, 4.581, 11.449], [10.488, 8.053, 6.213], [6.395, 3.799, 7.189], [8.145, 9.181, 15.935], [2.153, 3.563, 5.479], [5.372, 3.797, 9.694], [1.513, 10.031, 8.655], [2.57, 4.463, 11.19], [8.825, 5.439, 5.773], [1.323, 8.424, 8.742], [3.838, 4.085, 7.536], [4.664, 1.314, 9.839], [0.164, 9.283, 12.484], [0.274, 1.742, 5.769], [8.362, 0.281, 12.244], [5.719, 9.846, 12.933], [6.728, 1.001, 6.266], [0.624, 3.317, 6.013], [5.194, 10.228, 14.412], [7.758, 6.745, 9.543], [10.258, 0.422, 10.519], [6.477, 1.127, 7.894], [5.63, 0.27, 9.06], [3.477, 3.108, 11.46], [6.327, 9.915, 10.295], [6.038, 2.413, 11.862], [6.797, 8.0, 7.283], [0.903, 3.607, 9.105], [1.538, 8.068, 5.695], [9.853, 0.628, 7.964], [2.889, 5.972, 6.024], [6.051, 10.086, 5.842], [1.575, 8.771, 11.803], [1.261, 2.052, 9.34], [4.785, 4.361, 5.119], [1.73, 8.926, 14.998], [2.161, 4.476, 9.621], [4.884, 2.654, 10.736], [0.477, 0.674, 9.114], [9.567, 6.902, 5.475], [10.089, 4.144, 9.884], [5.93, 8.952, 11.577], [8.302, 7.233, 10.968], [9.976, 4.324, 5.443], [4.895, 9.647, 8.164], [7.15, 6.618, 8.076], [6.222, 2.207, 5.282], [9.244, 6.023, 11.577], [1.311, 8.14, 10.332], [7.487, 4.775, 5.01], [0.604, 3.731, 7.568], [3.409, 4.463, 6.002], [5.507, 8.925, 6.845], [6.265, 3.812, 5.568], [3.81, 7.06, 12.245], [2.313, 7.596, 12.616], [0.049, 7.833, 7.865], [1.116, 4.581, 11.966], [2.859, 7.511, 6.464], [7.045, 7.786, 11.851], [9.984, 9.557, 5.864], [5.576, 10.328, 18.054], [9.77, 0.587, 6.357], [8.883, 3.675, 21.683], [1.89, 8.926, 21.69], [7.133, 10.34, 22.168], [3.633, 1.28, 23.697], [0.316, 9.528, 17.444], [3.738, 0.904, 18.188], [1.852, 3.367, 19.56], [5.385, 2.427, 23.271], [1.907, 4.728, 18.09], [0.184, 4.835, 20.024], [3.638, 8.972, 23.648], [10.499, 0.909, 18.155], [10.026, 4.508, 14.966], [1.886, 6.204, 21.88], [7.136, 6.531, 23.693], [2.048, 7.236, 17.682], [7.134, 5.09, 22.167], [1.885, 3.677, 21.686], [4.244, 2.153, 16.758], [5.388, 3.673, 21.684], [3.634, 10.339, 22.172], [7.16, 2.524, 19.209], [8.884, 8.924, 21.687], [7.114, 6.012, 18.177], [0.136, 6.531, 23.695], [5.383, 0.953, 21.883], [7.135, 1.282, 23.693], [3.023, 9.554, 17.631], [0.237, 6.061, 18.213], [0.211, 7.587, 19.517], [8.884, 2.428, 23.268], [3.636, 3.722, 23.642], [5.518, 7.278, 18.505], [1.887, 7.676, 23.273], [1.885, 0.954, 21.882], [0.134, 1.282, 23.695], [3.637, 6.529, 23.693], [1.746, 2.234, 14.508], [7.128, 4.967, 20.058], [3.452, 7.593, 19.774], [0.135, 10.341, 22.171], [3.635, 5.09, 22.167], [8.957, 9.04, 19.572], [1.87, 1.69, 18.182], [5.504, 3.519, 19.614], [3.718, 6.051, 18.418], [5.358, 4.742, 18.047], [9.761, 2.26, 16.916], [3.858, 2.355, 19.594], [5.386, 7.676, 23.269], [1.885, 2.427, 23.271], [0.134, 8.972, 23.646], [5.251, 8.918, 19.601], [3.617, 10.169, 19.999], [8.935, 4.912, 18.08], [8.885, 0.951, 21.88], [1.867, 8.76, 19.303], [5.383, 8.925, 21.684], [10.07, 2.575, 15.052], [7.258, 5.328, 13.811], [5.386, 6.202, 21.878], [10.443, 2.36, 19.646], [7.132, 8.973, 23.643], [3.625, 4.827, 20.052], [7.135, 3.724, 23.645], [7.082, 9.648, 20.146], [0.132, 3.724, 23.642], [0.135, 5.092, 22.168], [8.886, 7.676, 23.272], [8.886, 6.203, 21.881], [0.25, 10.164, 19.966], [8.837, 3.572, 19.578], [9.475, 7.686, 14.093], [8.538, 0.191, 18.316], [4.772, 9.003, 15.35], [1.765, 0.19, 13.917], [4.082, 6.382, 16.248], [8.196, 7.55, 18.657], [10.006, 6.884, 16.517], [3.823, 0.699, 14.224], [10.096, 8.827, 15.632], [8.228, 2.219, 14.491], [3.658, 2.594, 14.993], [10.481, 0.354, 14.778], [3.578, 5.672, 11.466], [7.155, 10.518, 16.861], [4.595, 4.08, 14.299], [3.158, 8.171, 16.142], [4.648, 6.923, 13.586], [9.293, 3.364, 12.227], [7.795, 2.138, 12.631], [7.071, 6.192, 16.188], [6.197, 0.694, 15.239], [2.406, 10.163, 12.104], [8.794, 6.047, 14.928], [5.583, 5.737, 14.831]]}, "run_times": ["melt and quench of 2 cells with the learned potential PET-MAD, 64 runs (168 atoms): 2,210 to 6,397 s each on 4 vCPUs (AMD EPYC, Intel Xeon).", "r²SCAN relaxation, 126 runs (168 atoms): 108 to 1,826 s each on 16 vCPUs (AMD EPYC, Intel Xeon).", "HSE06 single point, 4 runs (168 atoms): 455 to 894 s each on 16 vCPUs (AMD EPYC, Intel Xeon)."]}